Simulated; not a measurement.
{"formula": "Mg3(BO3)2", "space_group": "Pnnm", "property": "Seebeck coefficient against doping and temperature", "of": {"carriers": "electrons"}, "method": {"name": "Boltzmann equation at a constant relaxation time, on r²SCAN's bands with spin–orbit coupling", "program": "The DFT code and BoltzTraP2 26.3.1", "known_error": "In our only tests with gaps over 1 eV in r²SCAN, on three oxides and TiCoSb, whose gaps reach 2.2 eV, it fell short of all 14 measured coefficients, typically by a third. Our checks add no k-points between the lines that a note describes, so a value can occasionally be off by several times what they show, above all where many bands cross near an edge, as in a supercell."}, "notes": ["Each mass is that of one parabolic band with as many electrons and the same conductivity or Seebeck coefficient.", "The values without an axis are for grains of all orientations side by side.", "While one sign of carrier conducts, the coefficient depends on how the relaxation time changes with energy, and not on its length. The second set of values has scattering in proportion to the density of states, which in doped crystals missed measurements by more, nearly always falling short, and sometimes had the wrong sign.", "The highest power factor is sought among the dopings of 10¹⁷ to 10²¹ per cm³ that give the coefficient the carriers' own sign, and leave the Fermi level within 0.5 eV of the gap.", "Doping only moves the Fermi level in the static crystal's bands, which is crude at 10²¹ per cm³. Phonon drag and polarons are left out, and whether the crystal can be so doped or so heated isn't calculated.", "The remaining notes are on the crystal's structure and ground state.", "The gap in r²SCAN is typically 20 to 30% too narrow, by our tests."], "structure": {"cell": {"a": 4.499, "b": 5.39, "c": 8.411}, "sites": [["Mg", "2a", 0, 0, 0], ["Mg", "4f", 0, 0.5, 0.1867], ["B", "4g", 0.4539, 0.2555, 0], ["O", "4g", 0.2508, 0.6793, 0], ["O", "8h", 0.2019, 0.7044, 0.3609]], "relaxed_in": "r²SCAN", "starting_structure": "a measured one from the Crystallography Open Database"}, "values": {"net_doping_per_cm3": [1e+18, 1e+19, 1e+20, 1e+21], "seebeck_coefficient_microvolt_per_K": {"300 K": [-393, -203, -63, null], "600 K": [-483, -288, -116, null], "900 K": [-537, -340, -158, null]}, "seebeck_coefficient_with_scattering_by_density_of_states_microvolt_per_K": {"300 K": [-350, -164, -41, null], "600 K": [-437, -243, -82, null], "900 K": [-488, -292, -116, null]}, "seebeck_coefficient_by_axis_microvolt_per_K": {"a": {"300 K": [-393, -203, -63, null], "600 K": [-483, -288, -116, null], "900 K": [-536, -339, -157, null]}, "b": {"300 K": [-394, -204, -64, null], "600 K": [-484, -289, -117, null], "900 K": [-537, -341, -158, null]}, "c": {"300 K": [-393, null, -63, null], "600 K": [-483, -287, -116, null], "900 K": [-536, -339, -157, null]}}, "conductivity_over_relaxation_time_1e18_per_ohm_m_s": {"300 K": [0.062, 0.61, 5.9, null], "600 K": [0.06, 0.6, 5.8, null], "900 K": [0.059, 0.59, 5.7, null]}, "conductivity_over_relaxation_time_by_axis_1e18_per_ohm_m_s": {"a": {"300 K": [0.053, 0.53, 5.1, null], "600 K": [0.052, 0.52, 5.0, null], "900 K": [0.051, 0.51, 5.0, null]}, "b": {"300 K": [0.076, 0.76, 7.4, null], "600 K": [0.075, 0.75, 7.3, null], "900 K": [0.073, 0.73, 7.2, null]}, "c": {"300 K": [0.055, null, 5.2, null], "600 K": [0.053, 0.53, 5.1, null], "900 K": [0.052, 0.52, 5.1, null]}}, "fermi_level_above_the_conduction_band_bottom_eV": {"300 K": [-0.05, 0.02, 0.16, null], "600 K": [-0.16, -0.03, 0.15, null], "900 K": [-0.29, -0.11, 0.13, null]}, "conductivity_mass_in_electron_masses": {"300 K": [0.46, 0.46, 0.48, null], "600 K": [0.47, 0.47, 0.48, null], "900 K": [0.48, 0.48, 0.49, null]}, "seebeck_mass_in_electron_masses": {"300 K": [0.46, 0.46, 0.46, null], "600 K": [0.46, 0.46, 0.47, null], "900 K": [0.47, 0.47, 0.47, null]}, "highest_power_factor_over_relaxation_time_1e10_W_per_m_K2_s": {"300 K": 2.9, "600 K": 8.0, "900 K": 14}, "doping_at_that_power_factor_per_cm3": {"300 K": 3e+19, "600 K": 8e+19, "900 K": 1e+20}, "seebeck_coefficient_at_that_power_factor_microvolt_per_K": {"300 K": -129, "600 K": -133, "900 K": -132}, "gap_of_these_bands_eV": 6.19}, "ground_state": {"method": "r²SCAN", "program": "dft", "energy_above_hull_meV_per_atom": 0, "magnetic_order": "none"}, "notes_on_the_results": {"notes": ["The bands have a gap of 6.19 eV, against a gap of 6.19 eV without spin–orbit coupling.", "Within 0.3 eV of their bottom, the conduction bands have minima at Γ (one valley).", "The sums count the calculated bands' states within 1.2 eV of the band edges, with BoltzTraP2's limit on the Fermi function's argument (fd._FD_XMAX) set to 60. For the second set, our script finds the mean squared velocity at each energy in bins of 0.005 meV, on up to eight randomly shifted k-meshes.", "BoltzTraP2 interpolated the bands from 507 k-points that symmetry leaves distinct, and misses further points near the edges by about 1 meV. The crystal's lattice planes lie up to 8.4 Å apart, so each k-point near a band edge was put on a line of 12 across the zone, at right angles to those planes. As a check, the sums were repeated with lines of half as many, and with a Fourier series that is smoother from one line to the next, each time with other random shifts. That changes the given tables of Seebeck coefficients and conductivities by 5% or less, with a coefficient's size taken as at least 86 μV/K and at most 500. Any that it changes by over 5%, or doesn't give, is null, as is an axis's coefficient wherever its conductivity is. So is any mass or power factor that rests on one, or itself changes by over 10%, or whose best doping isn't settled.", "A Seebeck coefficient is also null where the Fermi level would lie over 0.5 eV beyond the gap, which wasn't calculated."]}, "run_times": {"this_property": ["r²SCAN+SOC single point with band energies, 5 runs (22 atoms, 48 k-points): from 16 s (bands at 42 k-points) to 2.4 min (bands at 162 k-points) on 16 vCPUs, summing to 4.8 min.", "BoltzTraP2, band interpolation and Boltzmann transport, 3 runs (22 atoms, 12 bands): from 17 s (336 irreducible k-points) to 20 s (507 irreducible k-points) on 4 vCPUs (AMD EPYC), summing to 56 s.", "BoltzTraP2, band interpolation and search for valleys (22 atoms, 12 bands, 189 irreducible k-points): 3 s on 4 vCPUs (AMD EPYC).", "Together these used 80 vCPU-minutes."]}}